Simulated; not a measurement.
{"material": "amorphous Hf₃₉Al₃₈Zr₂₃ oxide", "family": "amorphous high-κ oxides", "design": {"base": "Hf", "second": "Zr", "second_percent": 23, "third": "Al", "third_percent": 38, "fourth": null, "fourth_percent": 0, "nitrogen": 0}, "nominal_atomic_percent": {"Al": 13.52, "Hf": 13.88, "O": 64.41, "Zr": 8.19}, "method": "The learned potential PET-MAD-S 1.6 cooled 6 melts of about 101 atoms (starting temperature 4100 to 4500 K) at 90 to 99 K/ps, with its pressure corrected to DFT's, to 45% of their starting temperature, and then to 300 K in a few ps. r²SCAN+rVV10 then relaxed each glass's atoms and volume at 0 K. Springs kept the hot anions from pairing. So fast a quench leaves more disorder than a real glass has, and the composition may really crystallise or unmix. VASP then calculated the cells in r²SCAN+rVV10 at one k-point, without spin. A cell counts as relaxed if no force is over 0.15 eV/Å. A learned potential proposes how the ions follow a strain or a field, and directions in which it slides are pinned. That can leave one cell's modulus a fifth too high. The moduli are Voigt's averages, an upper bound. Neighbours are counted within 1.32 times the cation's usual distance to its three nearest anions, and their means are over the cations. The mean bond length averages each kind of bond's median. The formation energy is from the elements' crystals and molecules, whose runs had their own cutoff and k-meshes, with no correction. The electrons' responses are plain r²SCAN's. The spectrum is of independent electrons on a finer mesh, with the empty bands raised by HSE06's shift. Tauc's line is fitted where α is 30,000 to 200,000 per cm, and no gap is given where it ends well below the cells' lowest transitions. The index is at 633 nm, from ε∞ in a finite field, with that spectrum's dispersion.", "check_against_measurements": {"summary": "Against measurements on dense films and bulk glasses of oxides and oxynitrides, this method's mean error, and its root-mean-square error in a change, were: density 1% low and 5% (45 cases); Young's modulus 18% low and 21% (29 cases); index 1% high and 3% (34 cases); dielectric constant κ 3% low and 37% (76 cases); Tauc gap 13% low and 23% (31 cases, and 1 with no value). Over amorphous materials of all sorts, they were 1% high and 2% for 50 bond lengths, and 1% high and 13% for 53 coordination numbers. No formation energy or thermal conductivity was compared.", "properties": {"density": {"bar": "met", "least_change_taken_as_resolved": "12%"}, "Young's modulus": {"bar": "missed, with an error in a change of 21% (23% among films), against a bar of 11% and 64% for predicting no change", "least_change_taken_as_resolved": "26%"}, "refractive index": {"bar": "missed, with an error in a change of 4.1% among films, against a bar of 3.5% and 19% for predicting no change", "least_change_taken_as_resolved": "7%"}, "dielectric constant κ": {"bar": "missed, with an error in a change of 37% (45% among films), against a bar of 15% and 90% for predicting no change", "least_change_taken_as_resolved": "57%"}, "Tauc gap": {"bar": "missed, with an error in a change of 23%, against a bar of 9% and 39% for predicting no change", "least_change_taken_as_resolved": "26%"}, "mean bond length": {"bar": "missed, with an error in a change of 2.7% among films, against a bar of 2% and 22% for predicting no change", "least_change_taken_as_resolved": "4%"}, "mean coordination number": {"bar": "missed, with an error in a change of 13% (15% among films), against a bar of 10% and 69% for predicting no change", "least_change_taken_as_resolved": "17%"}}}, "density_g_per_cm3": {"mean": 6.441, "standard_error": 0.048, "cells": 6}, "youngs_modulus_gpa": {"mean": 139.782, "standard_error": 4.702, "cells": 6}, "refractive_index": {"mean": 1.976, "standard_error": 0.005, "cells": 4}, "static_dielectric_constant": {"mean": 15.541, "standard_error": 0.507, "cells": 4}, "tauc_gap_ev": {"mean": 5.538, "standard_error": 0.045, "cells": 4}, "mean_coordination": {"mean": 5.712, "standard_error": 0.033, "cells": 6}, "mean_bond_length_angstrom": {"mean": 2.02, "standard_error": 0.004, "cells": 6}, "formation_energy_ev_per_atom": {"mean": -3.518, "standard_error": 0.006, "cells": 6}, "reuss_lower_bound_on_youngs_modulus_gpa": 124.058, "neighbours": {"Al": {"O": {"number": 4.61, "median_distance_angstrom": 1.806}}, "Hf": {"O": {"number": 6.262, "median_distance_angstrom": 2.098}}, "O": {"Al": {"number": 0.972, "median_distance_angstrom": 1.806}, "Hf": {"number": 1.352, "median_distance_angstrom": 2.098}, "Zr": {"number": 0.833, "median_distance_angstrom": 2.143}}, "Zr": {"O": {"number": 6.612, "median_distance_angstrom": 2.143}}}, "spectrum": {"note": "Near and below the gap it includes the defect states that so fast a quench leaves.", "photon_energy_ev": [4.5, 5.0, 5.5, 6.0, 6.5, 7.0, 7.5, 8.0, 8.5], "epsilon_2": [0.0, 0.0, 0.024, 0.307, 1.171, 2.251, 3.387, 4.19, 4.437]}, "notes_on_the_results": {"remarks": ["HSE06's highest filled and lowest empty levels at Γ, which may be a defect's, lie 5.62, 5.53, 5.48, 5.48 eV apart in the cells. It puts the six levels on each side of the gap 1.17 eV further apart, on average, than r²SCAN does.", "Tauc's line is fitted to the cells' mean r²SCAN spectrum of independent electrons, raised by that much, where α is 30,000 to 200,000 cm⁻¹. α first reaches 10,000 cm⁻¹ at 5.70 eV and 100,000 cm⁻¹ at 6.35 eV.", "The cells' own indices are 1.967, 1.990, 1.973, 1.973, and those cells' mean density is 6.406 g/cm³."]}, "run_times": ["melt and quench on the learned potential PET-MAD-S 1.6 (with VASP's single points, to correct its pressure), 6 runs (96 to 104 atoms): 6,389 to 7,214 s each on 4 vCPUs (AMD EPYC).", "r²SCAN+rVV10 relaxation in VASP, 6 runs (96 to 104 atoms): 218 to 773 s each on 16 vCPUs (AMD EPYC, Intel Xeon).", "r²SCAN response to a field in VASP, 4 runs (101 to 104 atoms): 828 to 1,906 s each on 16 vCPUs (AMD EPYC, Intel Xeon).", "r²SCAN+rVV10 force constants in VASP, 4 runs (101 to 104 atoms): 491 to 774 s each on 16 vCPUs (AMD EPYC).", "r²SCAN+rVV10 elastic constants in VASP, 6 runs (96 to 104 atoms): 729 to 1,468 s each on 16 vCPUs (AMD EPYC, Intel Xeon).", "HSE06 levels in VASP, 4 runs (101 to 104 atoms): 142 to 262 s each on 16 vCPUs (AMD EPYC, Intel Xeon).", "r²SCAN optical spectrum in VASP, 4 runs (101 to 104 atoms): 439 to 1,063 s each on 16 vCPUs (AMD EPYC, Intel Xeon)."]}